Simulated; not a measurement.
{"conductor": "CuAl2 (θ phase)", "boundary": "(112)[1-10] symmetric tilt boundary", "disorientation_deg": 59, "series": ["The resistance of grain boundaries in CuAl2 (θ phase): symmetric tilt about [1-10]", "The resistance of grain boundaries in CuAl2 (θ phase): twins by 180° about the boundary's normal", "The resistance of the (112)[1-10] symmetric tilt boundary in θ phase conductors"], "method": "Landauer transmission at zero bias between two semi-infinite perfect crystals, from plane-wave PAW DFT in our DFT code, in r²SCAN, PBEsol and LAK (the meta-GGA of Lebeda, Aschebrock and Kümmel), all on one structure. The junction's potential comes from a slab of 275 atoms, with about 15 Å or more of each crystal, k-points that span 38 Å or more, a Gaussian smearing of 0.1 eV and no search for lower electronic states. The program then solved that slab again with Fermi–Dirac occupations at 300 K, on k-points that it chose for an error of 1% in the resistance (144 inequivalent ones in r²SCAN, where the table of runs counts the first run's). Each crystal's potential comes from a bulk run of its own. The plane waves fade out smoothly around 450 eV in r²SCAN, 360 eV in PBEsol and 570 eV in LAK. The conductance per area, G, is averaged over the electrons' energies at 300 K, with the atoms at rest, and is summed over 584 inequivalent k-points in r²SCAN, which the program refined. With G₁ and G₂ the perfect crystals' ballistic conductances, the specific resistance is 1/G − (1/G₁ + 1/G₂)/2, a formula that takes the arriving electrons' directions to be randomised. 1 fΩ m² is 10⁻¹⁵ Ω m².", "structure_found_by": "The clean boundary is flat, ordered and at 0 K. 14,672 trials on interatomic potentials, ranked by the learned potential PET-MAD, proposed its forms, at the crystal's own composition. r²SCAN relaxed the best in a periodic bicrystal, whose boundaries are about 12 Å apart, and this is the lowest that ended soundly, or the simplest that ties with it. It was then set between two perfect crystals at r²SCAN's lattice, which were held at the offset of that bicrystal's grains, and r²SCAN relaxed the 18 Å between them again, in a slab with about 7 Å or more of each.", "tests": "On 15 ordered grain boundaries in 11 conductors, 25 Å of each crystal in the slab changed the resistance by at most 0.5%. Relaxing a region about 10 Å thicker around each of those boundaries changed its resistance by at most 2%. As a second code, SIESTA with TBtrans repeated 200 of our smaller ordered boundaries in PBEsol, on the same structures and by the same formula. Of those, 95 had a guest, and 183 were drawn at random. It gave no result on 2 more. Our DFT code's whole resistance differed from SIESTA's by a median 1.3%, and by at most 20%.", "lab_check": "We found no usable measurement of the resistance of a boundary or fault in such a compound. On elemental metals' clean boundaries this method missed its lab check, as in earlier studies, since real polycrystals resisted up to several times as much.", "doubts": ["Some of these results are doubtful; see the notes after them."], "results": {"r²SCAN": {"specific_resistance_fOhm_m2": 0.589, "conductance_per_fOhm_m2": 0.627, "perfect_crystal's_ballistic_conductance_per_fOhm_m2": 0.994, "percent_of_channels_reflected": 37.0, "program's_estimate_of_the_k_sum's_error_in_the_conductance_percent": 0.8}, "PBEsol": {"specific_resistance_fOhm_m2": 0.518, "conductance_per_fOhm_m2": 0.6709, "perfect_crystal's_ballistic_conductance_per_fOhm_m2": 1.03, "percent_of_channels_reflected": 34.7, "program's_estimate_of_the_k_sum's_error_in_the_conductance_percent": 0.8}, "LAK": {"specific_resistance_fOhm_m2": 0.614, "conductance_per_fOhm_m2": 0.6095, "perfect_crystal's_ballistic_conductance_per_fOhm_m2": 0.974, "percent_of_channels_reflected": 37.4, "program's_estimate_of_the_k_sum's_error_in_the_conductance_percent": 0.8}}, "range_across_methods_as_percent_of_their_mean": 16.8, "resistivity_that_one_such_boundary_across_a_line_every_10_nm_would_add_uOhm_cm": {"r²SCAN": 5.89, "PBEsol": 5.18, "LAK": 6.14}, "copper_calculated_likewise": {"boundary": "Σ5 (210)[001] symmetric tilt boundary", "specific_resistance_fOhm_m2": {"r²SCAN": 0.142, "PBEsol": 0.14, "LAK": 0.146}, "this_boundary's_over_that": {"r²SCAN": 4.1, "PBEsol": 3.7, "LAK": 4.2}}, "the_boundary": {"about": "In r²SCAN, for the clean boundary in the periodic bicrystal. A bond joins unlike atoms within 3.2 Å. An atom is disturbed if its neighbours lie, as a root mean square, over a tenth of the shortest bond from their places in either grain. So small an energy is sensitive to the k-points. ", "lattice_constants_A": [6.001, 6.001, 4.8], "energy_J_m2": 0.232, "excess_volume_A3_per_A2": 0.06, "repeat's_area_A2": 82.8, "the_boundary's_plane_is": "no mirror or glide plane", "disturbed_atoms_per_nm2": 41.1, "net_bonds_missing_per_nm2": -7.3, "shortest_distances_A": {"bicrystal": {"Al–Al": 2.61, "Al–Cu": 2.39, "Cu–Cu": 2.39}, "bulk": {"Al–Al": 2.7, "Al–Cu": 2.56, "Cu–Cu": 2.4}}}, "its_electrons": {"method": "r²SCAN", "percent_reflected_at_0.15_eV_below_the_Fermi_level_at_it_and_0.15_eV_above": [38, 37, 37]}, "structure": {"repeat_in_the_plane_A": [[8.4873, 4.8752, 0.0], [0.0, 9.7504, 0.0]], "lower_crystal": {"fills_the_heights_below_A": 3.458, "vectors_A": [[0.0, 4.8752, 0.0], [-8.4873, 0.0, 0.0], [4.2436, -1.1814, 2.089]], "atoms_A": [["Cu", 3.229, 4.829, 5.879], ["Cu", 3.229, 3.648, 7.968], ["Al", 1.107, 8.443, 6.544], ["Al", 5.351, 4.909, 7.303], ["Al", 4.0, 7.267, 5.879], ["Al", 2.459, 6.086, 7.968]]}, "atoms_between_A": [["Cu", 3.23, 10.888, 3.785], ["Al", 2.464, 3.575, 3.785], ["Cu", 3.232, 6.01, 3.791], ["Al", 2.463, 8.448, 3.783], ["Cu", 7.474, 10.893, 3.774], ["Al", 8.246, 13.331, 3.771], ["Cu", 7.478, 6.019, 3.772], ["Al", 8.247, 8.457, 3.77], ["Al", 5.354, 4.757, 4.445], ["Al", 5.35, 9.633, 4.443], ["Al", 1.112, 6.102, 5.202], ["Al", 1.112, 1.23, 5.208], ["Cu", 7.468, 9.727, 5.852], ["Al", 6.704, 12.167, 5.858], ["Cu", 7.474, 4.851, 5.85], ["Al", 6.709, 7.286, 5.855], ["Cu", 3.234, 4.831, 5.889], ["Al", 3.997, 7.27, 5.881], ["Cu", 3.234, 9.711, 5.877], ["Al", 3.995, 2.394, 5.882], ["Al", 1.107, 8.453, 6.494], ["Al", 1.107, 3.584, 6.503], ["Al", 5.354, 4.933, 7.281], ["Al", 5.347, 9.807, 7.291], ["Al", 8.29, 11.035, 7.903], ["Al", 8.273, 6.15, 7.917], ["Cu", 7.481, 13.412, 7.938], ["Cu", 7.483, 8.538, 7.93], ["Al", 2.445, 10.973, 7.963], ["Cu", 3.224, 8.506, 7.969], ["Al", 2.46, 6.089, 7.979], ["Cu", 3.227, 3.643, 7.987], ["Al", 5.349, 7.264, 8.604], ["Al", 5.355, 12.152, 8.611], ["Al", 1.104, 8.703, 9.296], ["Al", 1.089, 3.728, 9.319], ["Al", 6.77, 9.906, 9.83], ["Al", 6.73, 4.99, 9.845], ["Al", 3.937, 9.724, 9.995], ["Al", 3.868, 4.812, 10.093], ["Cu", 3.204, 2.386, 10.108], ["Cu", 3.205, 7.291, 10.116], ["Cu", 7.407, 7.398, 10.152], ["Cu", 7.413, 12.307, 10.21], ["Al", 1.045, 6.176, 10.754], ["Al", 1.123, 1.416, 11.01], ["Al", 5.248, 11.606, 11.373], ["Al", 5.347, 6.665, 11.38], ["Al", 0.226, 8.799, 11.837], ["Al", 0.007, 3.91, 11.862], ["Cu", 5.972, 9.131, 11.973], ["Cu", 6.281, 4.155, 12.09], ["Cu", 3.089, 5.999, 12.289], ["Al", 3.221, 8.442, 12.294], ["Al", 3.105, 3.303, 12.362], ["Al", 7.461, 11.173, 12.93], ["Al", 7.438, 6.21, 13.144], ["Cu", 1.147, 7.407, 13.606], ["Cu", 1.039, 2.56, 13.624], ["Cu", 5.244, 7.463, 13.695], ["Cu", 5.247, 12.336, 13.707], ["Al", 1.798, 9.975, 13.868], ["Al", 4.652, 5.028, 13.894], ["Al", 1.648, 4.997, 13.913], ["Al", 4.549, 9.998, 13.912], ["Al", 7.355, 8.763, 14.461], ["Al", 7.403, 13.529, 14.48], ["Al", 3.135, 2.517, 15.145], ["Al", 3.161, 7.351, 15.152], ["Cu", 1.037, 8.608, 15.822], ["Al", 0.232, 1.32, 15.852], ["Al", 0.239, 6.222, 15.868], ["Cu", 0.993, 3.72, 15.871], ["Cu", 5.259, 8.635, 15.872], ["Al", 6.065, 11.107, 15.888], ["Al", 6.046, 6.234, 15.89], ["Cu", 5.265, 3.746, 15.897], ["Al", 3.137, 9.92, 16.527], ["Al", 3.134, 5.044, 16.531], ["Al", 7.395, 13.421, 17.305], ["Al", 7.374, 8.545, 17.314], ["Cu", 1.016, 9.802, 17.936], ["Al", 1.786, 7.367, 17.943], ["Cu", 1.014, 4.932, 17.952], ["Al", 1.78, 2.488, 17.946], ["Al", 4.487, 7.378, 17.953], ["Al", 4.482, 12.248, 17.956], ["Cu", 5.259, 4.939, 17.963], ["Cu", 5.26, 9.819, 17.958], ["Al", 7.383, 6.191, 18.62], ["Al", 7.383, 11.072, 18.621], ["Al", 3.133, 9.732, 19.369], ["Al", 3.132, 4.854, 19.371], ["Cu", 5.258, 10.986, 20.041], ["Al", 6.034, 8.547, 20.048], ["Cu", 5.256, 6.112, 20.04], ["Al", 6.032, 3.672, 20.051], ["Cu", 1.012, 1.229, 20.035], ["Al", 0.243, 8.543, 20.04], ["Cu", 1.014, 6.108, 20.04], ["Al", 0.244, 3.667, 20.044], ["Al", 3.134, 7.361, 20.722], ["Al", 3.134, 2.482, 20.722]], "upper_crystal": {"fills_the_heights_above_A": 21.079, "vectors_A": [[0.0, -4.8752, 0.0], [8.4873, 0.0, 0.0], [-4.2436, 1.1814, 2.089]], "atoms_A": [["Cu", 5.258, 9.796, 17.946], ["Cu", 5.258, 10.978, 20.035], ["Al", 7.38, 6.182, 18.611], ["Al", 3.136, 9.716, 19.37], ["Al", 4.488, 7.359, 17.946], ["Al", 6.028, 8.54, 20.035]]}}, "notes_on_the_results": {"doubts": ["Its disturbed atoms lie in separate layers, or spread over more than 9 Å, so it may include a fault beside the named boundary, and its values are those of the whole.", "Few or none of the search's random starts led straight to this form, so a lower one may well exist."]}, "run_times": ["r²SCAN relaxation between two leads, in our DFT code (179 atoms): 13 s on one H200.", "r²SCAN transmission in our DFT code (275 atoms): 933 s on one H200.", "PBEsol transmission in our DFT code (275 atoms): 496 s on one H200.", "LAK transmission in our DFT code (275 atoms): 2,018 s on one H200."]}